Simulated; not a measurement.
{"formula": "LaRh2", "space_group": "Fd-3m", "property": "surface energy and work function", "of": {"face": "(1 1 0)", "terminations": ["LaRh, with Rh at 1.35 Å beneath it as cut", "Rh, with LaRh at 1.35 Å beneath it as cut"]}, "method": {"name": "r²SCAN on a slab", "program": "dft", "known_error": "In our r²SCAN tests, work functions were 0.2 eV too low on average and up to 0.7 (37 faces of 16 crystals), and five elements' mean surface energies within 21% of measurement; compounds' are untested."}, "notes": ["The surface stress is rough: in our test on one face of a metal, it went from 0.8 to 1.9 N/m with the mesh and the thickness.", "The cut breaks 33.8 La–Rh (3.17 Å), 14.5 Rh–Rh (2.71 Å) and 4.8 La–La (3.31 Å) bonds per nm², for the two new faces together.", "The slab's two sides differ, so its energy and stress are their means, and any pair of numbers is in the order of the terminations.", "The slab is bare and stoichiometric. A learned potential (PET-OMat) chose its cut and starting positions, from which r²SCAN relaxed it, with its middle held. A reconstruction may have been missed, and no other thickness was tried."], "caution": "Some of these results are doubtful; see the notes after them.", "values": {"mean_surface_energy_J_per_m2": 1.73, "work_function_eV": [2.93, 3.78], "mean_tensile_surface_stress_averaged_over_directions_N_per_m": 1.6, "outer_atoms_move_out_from_slab_middle_A": [{"La": -0.05, "Rh": -0.22}, {"Rh": -0.21}]}, "structure": {"origin_choice": 2, "cell": {"a": 7.651}, "sites": [["La", "8a", 0.125, 0.125, 0.125], ["Rh", "16d", 0.5, 0.5, 0.5]], "relaxed_in": "r²SCAN", "starting_structure": "a measured one from the Crystallography Open Database", "slab": {"atoms": 30, "thickness_A": 13.5, "surface_cell": {"a": 5.41, "b": 7.65, "gamma": 90.0}}}, "ground_state": {"method": "r²SCAN", "program": "dft", "energy_above_hull_meV_per_atom": 0, "magnetic_order": "none"}, "notes_on_the_results": {"notes": ["Another cut of this face gives 1.65 J/m².", "Another cut of this face, which the learned potential puts about as low or lower, wasn't calculated to the end or failed a check."]}, "run_times": {"this_property": ["The learned potential PET-OMat, first guess at the structure, which DFT may not use (6 atoms): 7 s on 4 vCPUs (Intel Xeon).", "The learned potential PET-OMat, screening and relaxations of candidate slabs, 3 runs (at most 112 atoms): from 64 s (1 face) to 3.7 min (7 faces) on 16 vCPUs (AMD EPYC), summing to 6.3 min.", "r²SCAN relaxation in a fixed cell, 8 runs (cell with vacuum): from 49 s (24 atoms, 49 k-points, 5 steps) to 3.8 min (48 atoms, 28 k-points, 8 steps) on 16 vCPUs, summing to 15 min.", "r²SCAN single point, 11 runs: from 37 s (24 atoms, 100 k-points, cell with vacuum) to 99 s (48 atoms, 60 k-points, cell with vacuum) on 16 vCPUs (Intel Xeon), summing to 13 min.", "r²SCAN single point, 3 runs (6 atoms): from 42 s (1,500 k-points) to 56 s (1,920 k-points) on 4 vCPUs (Intel Xeon), summing to 2.4 min.", "Together these used 9.4 vCPU-hours.", "These runs were for 8 cuts of its faces together."]}}